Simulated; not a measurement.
{"formula": "Na3Ca3AlSb4", "space_group": "P6_3mc", "property": "band gap", "method": {"name": "HSE06, without phonons or spin–orbit coupling, but for the values that name the coupling", "program": "dft", "known_error": "In our tests on 150 semiconductors to which it gave 1 to 4 eV, HSE06 missed the measured gap by 0.3 eV on average, and was up to about 1 eV too narrow in ionic ones."}, "notes": ["The change that spin–orbit coupling makes to the gap is from HSE06 made self-consistent with it.", "In our tests on 16 gaps under 4 eV, HSE06 with the coupling was 0.2 eV narrower than measured on average, and it can be 1 eV narrower in an ionic crystal."], "structure": {"cell": {"a": 9.974, "c": 7.578}, "sites": [["Na", "6c", 0.1409, 0.8591, 0], ["Ca", "6c", 0.4791, 0.5209, 0.3227], ["Al", "2b", "1/3", "2/3", 0.6973], ["Sb", "2b", "1/3", "2/3", 0.0556], ["Sb", "6c", 0.1874, 0.8126, 0.5913]], "relaxed_in": "r²SCAN+rVV10", "starting_structure": "a measured one from the Crystallography Open Database"}, "values": {"band_gap_eV": 1.0, "gap_type": "direct", "valence_top_at": "Γ", "conduction_bottom_at": "Γ", "least_direct_gap_eV": 1.0, "band_gap_with_spin_orbit_eV": 0.88, "least_direct_gap_with_spin_orbit_eV": 0.88}, "ground_state": {"method": "r²SCAN+rVV10", "program": "dft", "energy_above_hull_meV_per_atom": 0, "band_gap_eV": 0.74, "band_gap_with_spin_orbit_eV": 0.64, "magnetic_order": "none"}, "run_times": {"this_property": ["HSE06 single point with band energies (22 atoms, 36 k-points, bands at 1 k-point): 58 s on 32 vCPUs (AMD EPYC).", "HSE06 single point (22 atoms, 12 k-points): 23 s on 16 vCPUs (AMD EPYC).", "HSE06+SOC single point (22 atoms, 12 k-points): 2.1 min on 32 vCPUs (AMD EPYC).", "Together these used 1.7 vCPU-hours."]}}